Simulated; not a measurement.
{"formula": "Bi2Po2Se", "space_group": "R-3m", "property": "spin–orbit splittings at the band edges", "method": {"name": "r²SCAN with spin–orbit coupling", "program": "dft", "known_error": "In our tests on 11 semiconductors with no atom heavier than tellurium, r²SCAN's split-off energies were typically 5% under the measured ones (in Carrier and Wei, arXiv:cond-mat/0403409), while its gaps are usually too narrow, and its spin splittings have had only one test against measurement (Sakano et al., arXiv:1205.3005)."}, "notes": ["The bands, and so the gap, were made self-consistent with spin–orbit coupling, with no atom moved.", "The remaining notes are on the crystal's structure and ground state.", "Nearly all the compounds of Po from which the hull is built are copies of like elements' compounds, so a missing competing phase is likelier than usual.", "Without spin–orbit coupling, the gap in r²SCAN+rVV10 of a compound of Pb, Bi or Po can be far wider than the real one, as it is in PbTe and Bi₂Te₃.", "With spin–orbit coupling a gap in r²SCAN+rVV10 is usually too narrow, so it needn't be nearer the real one than the gap without."], "values": {"r²SCAN_gap_without_the_coupling_eV": 0.16, "r²SCAN_gap_with_the_coupling_eV": 0.0}, "structure": {"cell": {"a": 4.368, "c": 31.003}, "sites": [["Bi", "6c", 0, 0, 0.3917], ["Po", "6c", 0, 0, 0.2156], ["Se", "3a", 0, 0, 0]], "relaxed_in": "r²SCAN+rVV10", "starting_structure": "a guess, made by putting other elements into another crystal's structure, with its cell estimated from like compounds, by learned potentials and a fit to DFT's volumes"}, "ground_state": {"method": "r²SCAN+rVV10", "program": "dft", "energy_above_hull_meV_per_atom": 0, "magnetic_order": "none"}, "notes_on_the_results": {"notes": ["With the coupling any gap is under 0.05 eV in this functional, so there are no band edges to tell of.", "The remaining notes are on the crystal's structure and ground state.", "Spin–orbit coupling takes the ground state's density of states at the Fermi level from 0.00 to 0.03 per eV per atom."]}, "run_times": {"this_property": ["r²SCAN single point, 2 runs (5 atoms): 3 s (64 k-points) and 6 s (338 k-points) on 4 vCPUs (AMD EPYC).", "r²SCAN single point with band energies, 3 runs (5 atoms, 144 k-points): from 5 s (bands at 16 k-points) to 8 s (bands at 3 k-points) on 4 vCPUs (AMD EPYC), summing to 21 s.", "r²SCAN+SOC single point with band energies (5 atoms, 100 k-points, with a search for the band edges over many further k-points): 81 s on 16 vCPUs (AMD EPYC).", "Together these used 24 vCPU-minutes."]}}